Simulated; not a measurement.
{"formula": "Mg2Cu5Ga4", "space_group": "Fmmm", "property": "orbital make-up of the electronic states", "method": {"name": "r²SCAN, with Löwdin's projections of the states", "program": "our DFT code", "known_error": "In our tests on 61 crystals, our DFT code and VASP agreed within 0.05 eV on a centre and 1 point on a share nine times in ten, but another choice of orbitals often changes a share by 10 to 60% of itself, and typically moves a centre by 0.1 eV, or by 0.3 for an early metal's d and 0.7 for a metal's p."}, "notes": ["Our DFT code projects the states on free atoms' orbitals, made orthogonal by Löwdin's method, and our own script averages over energy, so counts and shares are approximate.", "A shell's centre is the mean energy of the middle 80% of its filled states, over all its element's atoms, and its marks are the means around their 10% and 90% points. Its count includes its share of the bonds, so a formally empty shell has one too.", "Energies are from the Fermi level, and states are counted down to −12 eV, or −17 for Ga 4s and Ga 4p. A shell may have gaps between its marks, so its centre is a mean and needn't be a level. Weight in a distant band can pull a mark far out, and the centre too.", "Densities of states are of both spins, and are converged to about 5%, except beside narrow peaks and in dips. Those at the Fermi level are averaged over about 0.1 eV, so beside a steep edge they take in its tail.", "The rest of the states lies in shells that aren't named, such as most elements' outer s, or in no orbital, as between the atoms. Most metals' empty p shells aren't projected on, so their neighbours' counts and shares take in part of that weight."], "values": {"filled_shells": {"Cu 3d": {"electrons_per_atom": 9.7, "centre_eV": -3.57, "lower_mark_eV": -4.7, "upper_mark_eV": -2.5}, "Ga 4s": {"electrons_per_atom": 1.3, "centre_eV": -6.9, "lower_mark_eV": -9.8, "upper_mark_eV": -1.8}, "Ga 4p": {"electrons_per_atom": 2.8, "centre_eV": -3.57, "lower_mark_eV": -7.5, "upper_mark_eV": -0.7}}, "states_at_the_fermi_level_per_eV_per_atom": 0.27, "mean_states_per_eV_per_atom_in_ranges_from_the_fermi_level": {"−1.5 to 0 eV": 0.32, "−0.3 to 0 eV": 0.25, "0 to 0.3 eV": 0.26, "0 to 1.5 eV": 0.26}, "shares_at_the_fermi_level_percent": {"Ga 4p": 47, "Cu 3d": 13, "Ga 4s": 10, "the rest": 30}, "states_at_the_fermi_level_per_eV_per_atom_of_its_element": {"Cu 3d": 0.079, "Ga 4s": 0.073, "Ga 4p": 0.34}}, "structure": {"cell": {"a": 4.977, "b": 8.781, "c": 15.918}, "sites": [["Mg", "8i", 0, 0, 0.3212], ["Cu", "4a", 0, 0, 0], ["Cu", "8e", 0.25, 0.25, 0], ["Cu", "8f", 0.25, 0.25, 0.25], ["Ga", "16m", 0, 0.1575, 0.1273]], "relaxed_in": "r²SCAN", "starting_structure": "a calculated one from the Alexandria database"}, "ground_state": {"method": "r²SCAN", "program": "our DFT code", "energy_above_hull_meV_per_atom": 103, "magnetic_order": "none"}, "notes_on_the_results": {"notes": ["Within 1.5 eV of the Fermi level the density of states, per eV and atom and averaged over about 0.1 eV, is highest (0.42) at −1.25 eV. Within 1.5 eV of the Fermi level it is lowest (0.20) at +0.35 eV."]}, "run_times": {"this_property": ["Our DFT code, r²SCAN single point with density of states (11 atoms, 9×9×9 k-mesh, 16×16×16 k-mesh for the density of states): 36 s on 16 vCPUs (AMD EPYC)."]}}